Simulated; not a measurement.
{"formula": "C19H20O", "space_group": "Cmc2_1", "property": "point defect", "of": {"defect": "H vacancy", "site": ["H", "8b", 0.0897, 0.0349, 0.127]}, "method": {"name": "r²SCAN+rVV10 supercell at one k-point, searched from several starting structures in PBEsol, corrected for its size, and set against HSE06's band edges", "program": "VASP 6.6.1, with our DFT code for the band edges and the permittivity, and pydefect 0.10.1 for the correction"}, "notes": ["The remaining notes are on the crystal's structure and ground state.", "In a crystal of molecules, the gap in r²SCAN+rVV10 was typically 35 to 45% narrower than by G₀W₀ in our tests."], "caution": "Some of these results are doubtful; see the notes after them.", "values": {"host_band_gap_eV": 4.38, "stable_charges": [1, 0, -1], "transition_levels": [{"charges": "+1/0", "above_valence_band_eV": 1.07, "below_conduction_band_eV": 3.31}, {"charges": "0/-1", "above_valence_band_eV": 3.64, "below_conduction_band_eV": 0.74}], "formation_energy_with_fermi_level_at_valence_band_top_eV": {"+1": 0.37, "0": 1.44, "-1": 5.08}, "formation_energy_with_fermi_level_in_mid_gap_eV": 1.44, "growth_for_these_energies": {"chemical_potentials_from_elements_at_0_K_eV": {"H": -0.32}, "in_equilibrium_with": ["the phases into which the crystal would decompose, in its place", "elemental C", "solid CH₄ from the Materials Project"]}, "unpaired_electrons": {"+1": 0, "0": 1, "-1": 0}, "capture_of_a_carrier": {"charge_before": 1, "captures": "electron", "zero_phonon_line_eV": 3.31, "relaxation_energy_eV": 0.46, "mean_phonon_energy_meV": 117, "huang_rhys_factor": null, "classical_barrier_to_nonradiative_capture_eV": 4.47, "emission_peak_if_radiative_eV": 2.86, "emission_width_at_300_K_eV": 0.55}}, "structure": {"cell": {"a": 13.526, "b": 14.812, "c": 7.113}, "sites": [["C", "4a", 0, 0.1376, 0], ["C", "4a", 0, 0.1933, 0.1802], ["C", "4a", 0, 0.1878, 0.8101], ["C", "4a", 0, 0.2919, 0.7933], ["C", "4a", 0, 0.3194, 0.5855], ["C", "8b", 0.0538, 0.394, 0.0352], ["C", "8b", 0.087, 0.3336, 0.8963], ["C", "8b", 0.092, 0.0769, 1.0014], ["C", "8b", 0.1211, 0.4402, 0.1473], ["C", "8b", 0.1871, 0.3198, 0.8663], ["C", "8b", 0.2215, 0.4259, 0.1174], ["C", "8b", 0.2546, 0.3668, 0.9782], ["H", "4a", 0, 0.147, 0.2999], ["H", "4a", 0, 0.3929, 0.5741], ["H", "8b", 0.0654, 0.2358, 0.1929], ["H", "8b", 0.0653, 0.2931, 0.5145], ["H", "8b", 0.0926, 0.0324, 0.8796], ["H", "8b", 0.0897, 0.0349, 0.127], ["H", "8b", 0.0968, 0.4861, 0.2567], ["H", "8b", 0.1603, 0.1164, 1.0032], ["H", "8b", 0.1666, 0.1427, 0.4582], ["H", "8b", 0.2129, 0.2733, 0.7588], ["H", "8b", 0.2255, 0.0387, 0.704], ["O", "4a", 0, 0.1428, 0.6672]], "relaxed_in": "r²SCAN+rVV10", "starting_structure": "a measured one from the Crystallography Open Database"}, "ground_state": {"method": "r²SCAN+rVV10", "program": "our DFT code", "energy_above_hull_meV_per_atom": 128, "magnetic_order": "none"}, "notes_on_the_results": {"notes": ["Charges from +3 to −1 were calculated, in a supercell of 160 atoms whose images lie 12.3 Å apart. There, at one mean-value k-point, away from Γ, VASP relaxed ten defect structures with PBEsol, and then, with r²SCAN+rVV10, the best at each charge that the defect held. A relaxation stops, often at its first step in the second functional, once it is predicted to gain under 4 meV more in the first or 8 meV in the second, and that gain is counted. One that runs out of steps may have up to 50 meV left. The size correction (after Kumagai and Oba) uses a static permittivity of 2.7 to 3.9 by axis. Of three sites it is on the one that is lowest at a charge of +1, by 0.94 and 2.30 eV in PBEsol. Its other charges were started only there, and on another site its levels may differ. Of the eleven sites that H has, only three were calculated.", "Aligned by the mean electrostatic potential, HSE06's valence-band top lies 0.31 eV below r²SCAN+rVV10's, and its conduction-band bottom 0.36 eV above r²SCAN+rVV10's, whose gap is 3.71 eV with the supercell's settings. Unless it is said below, a deep level stays put while those edges move, so its depth changes by that edge's shift.", "At a charge of +1, one H atom nearby moves 1.1 Å, and then has 1 C at 1.09 Å, while 8 other H atoms move 0.6 to 1.0 Å, and two C have formed a bond of 1.61 Å. At a charge of 0, with one unpaired electron and 54% of the atoms' spin on one C, one C atom nearby moves 1.0 Å away from the site, and then has 2 H at 1.09 Å, while one other C atom moves 0.5 Å. At a charge of −1, its nearest C (at first 1.09 Å away) moves about 0.9 Å outwards, and two C have formed a bond of 1.54 Å.", "By these energies the crystal can't form from H₂ and O₂ at 1000 K and 1 bar (−0.71 eV for H and −1.10 eV for O), so, of the growths that its competing phases allow, the one that needs the least of those gases is taken, whether or not it is the best. These energies put the crystal 128 meV per atom above its competing phases of other formulas, so it is taken as level with them, which narrows the chemical potentials' range or fixes them.", "At a charge of +1 the defect can capture an electron from the conduction-band bottom, which frees 3.31 eV. The atoms then move, by 2.2 amu^½ Å in mass-weighted distance, and give 0.46 eV to phonons, so the emission peaks at 2.86 eV. Of that relaxation, 0.06 eV is the correction for the cell's size, mostly for the ions' polarisation beyond it. The motion and its forces are only those within the cell. By the forces that set off that motion, the phonons' mean energy is 117 meV, and so the Huang–Rhys factor is 3.9. That makes the band 0.55 eV wide at half its height in the cold, and 0.55 eV at 300 K. The two states' parabolas cross 4.5 eV up, which is the classical barrier to capture without light. Any error in HSE06's gap passes into these energies. Stiff modes rule the phonons' mean energy, and far softer ones the atoms' motion, so that Huang–Rhys factor can't be trusted. The electron is taken from its band's edge, though by this method it first traps itself in this crystal, by 0.19 eV, which would lower the zero-phonon line by as much. In our tests in GaN, this method's emission peaks were 0.15 to 0.9 eV too low.", "No growth is in equilibrium with so unstable a crystal. Its own atoms' chemical potentials are on average 0.13 eV higher than those that are used, and one element's may be many times that, which would shift the formation energies, but not the levels.", "Only the nearest neighbours are listed, so longer bonds may be left out. HSE06 often makes so wide a gap too narrow, by a few tenths of an eV or, in the widest, by over 2 eV, so levels may lie further from one edge or both than is given, and one just inside the true gap may be missed. The edges' error also passes into the formation energies of charged states, and of those with a shallow or localised carrier.", "The remaining notes are on the crystal's structure and ground state.", "Its volume ends 7% smaller than in the measured structure from which it began. The calculation leaves out thermal and zero-point expansion."], "on_the_method": {"known_error": "This sort of defect wasn't checked systematically, but donors' levels deeper than 0.1 eV were 0.4 eV from measured ones on average, and anion vacancies' 0.6 eV; formation energies were 0.5 eV off for Schottky and Frenkel pairs, nearly all in halides, and a like calculation of neutral oxygen vacancies was 0.8 eV off."}}, "run_times": {"this_property": ["Our DFT code, r²SCAN single point, 2 runs (80 atoms): 11 s (16 k-points) and 26 s (54 k-points) on 16 vCPUs (AMD EPYC).", "Our DFT code, r²SCAN single point with band energies, 3 runs (80 atoms): from 16 s (16 k-points, bands at 28 k-points) to 32 s (16 k-points, bands at 41 k-points) on 16 vCPUs, summing to 75 s.", "Our DFT code, HSE06 single point with band energies (80 atoms, 8 k-points, bands at 3 k-points): 2.8 min on 32 vCPUs (AMD EPYC).", "Our DFT code, r²SCAN DFPT Γ-point phonons, permittivity and Born charges with their ground state (80 atoms, 16 k-points, further k-points of its own for the field's response): 3.1 min on 16 vCPUs (AMD EPYC).", "pydefect, finite-size charge corrections, 10 runs: 2 to 3 s each on 4 vCPUs (AMD EPYC), summing to 23 s.", "Its runs, timed or not, include those on the perfect crystal, and any on an element, but not those behind its hull of competing phases."]}}